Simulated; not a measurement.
{"material": "amorphous SiO₂/largely crystalline HfO₂ with an oxide layer of 50% Dy and 50% P", "family": "dipole layers between amorphous silica and largely crystalline hafnia", "design": {"dopant": "Dy", "codopant": "P", "share": 50}, "added_cations_1e14_per_cm2": {"Dy": 3.63, "P": 3.63}, "method": "Learned potentials made this structure. NEP89 quenched the two films, and PET-MAD relaxed them, and then, with every mass set to 25 u, melted the middle of the stack at 5000 K, held it at 3200 K for 4.5 ps, cooled it to 1400 K in 9 ps and then to 100 K, and relaxed it. r²SCAN in our DFT code at 500 eV (PAW, Γ point, dipole correction) then relaxed it for up to 12 steps, towards 0.12 eV/Å. Atoms tagged 0 stayed where the potentials put them, and those tagged 2 moved as one body. The undoped stacks' and crystalline oxides' values were calculated beforehand in our DFT code, with the same PAW files. A threshold shift is the vacuum step of a blank, which is the same stack with a layer of HfO₂, less this stack's. The learned potential is poor for open 4f shells, so it melted Y in place of Dy, and only the DFT relaxation tells the two apart. There Dy is trivalent, with its 4f electrons held in the core, so their levels are left out of the gap. In trials with P alone, no chain of bonds joined the silica to the hafnia in 3 of 16 cells. The shift of such a cell is that of two separate faces with the oxide between them, and not of a bonded gate stack.", "check_against_measurements": "This method missed its check: for six elements, differences between mean shifts were 0.32 V off, where 0.25 was allowed and predicting no change gives 0.44. That supports a large change's direction, and not its size. The other quantities are unchecked. Measured with Dy alone, in other stacks: about −0.25 V from a 1 nm cap, of which an unknown share reached the interface (Van Elshocht et al., Journal of Vacuum Science and Technology B 27, 209, 2009). No measured shift was compared for P.", "limits": "There is no silicon channel, gate metal or fixed charge, and the layer was put at the interface by hand. The potentials have no explicit long-range electrostatics. PET-MAD's energies favour large dipoles more than r²SCAN's do, so it probably exaggerates differences between layers. The slab's free faces can set its gap. The melt's height is fixed by an assumed volume for each oxide, which the added thickness mostly repeats.", "note": "This is one small glass. Its step scatters from glass to glass by 0.6 to 1.2 V, depending on the layer, so only the mean of many is a prediction. A state's shares are as our DFT code divides it among the atoms, and another division would give other shares.", "caution": "Some of these results are doubtful; see the notes after them.", "zero_of_the_shifts": "The blank only adds HfO₂ to HfO₂, which should shift nothing, yet its vacuum step lies 0.26 ± 0.05 V from that of the stack with no layer, for an unknown cause. So the zero of these shifts is unsure by about that much, and those from the blank were mostly more negative than the measured ones. This layer's mean shift is negative from the blank and positive from the stack with no layer, so the calculation doesn't show which way it moves a threshold.", "threshold_shift_of_all_cells_V": {"mean": -0.204, "standard_error": 0.08, "cells": 128, "mean_from_the_stack_with_no_layer": 0.061}, "r2SCAN": {"vacuum_step_hafnia_less_silica_eV": 0.021, "slab_gap_eV": 3.813, "highest_filled_state_shares": {"O": 0.95, "Si": 0.0, "Hf": 0.05, "Dy": 0.0, "P": 0.0}, "lowest_empty_state_shares": {"O": 0.42, "Si": 0.02, "Hf": 0.52, "Dy": 0.03, "P": 0.01}, "threshold_shift_V": -0.795, "largest_force_left_eV_per_angstrom": 0.265, "dopants": {"Dy": {"effective_coordination_number": 5.55, "oxygen_bond_angstrom": 2.278, "share_of_its_oxygens_on_Si": 0.27, "share_of_its_oxygens_on_Hf": 0.64}, "P": {"effective_coordination_number": 3.93, "oxygen_bond_angstrom": 1.533, "share_of_its_oxygens_on_Si": 0.19, "share_of_its_oxygens_on_Hf": 0.5}}, "Si_O_Si_bridges": 42, "oxygens_on_one_Si": 12, "O_O_bonds": 0}, "structure_from_the_learned_potentials": {"cell_angstrom": [10.5, 10.5, 30.0], "elements": "O O O O O O Si O O O O Si O Si O O O O O O Si Si O O O Si O O Si Si O O Si O O O Si Si O O O Si O Si O Si O O O O O Si Si Si O O Si Si O Si O Si O Si O O O Si O O O Si O O O Hf O O O Hf Hf Hf O O O Hf Hf O O O O O O O O O O O Hf O O Hf O Hf O Hf O O Hf Hf O O Hf O O Hf Hf Hf O O O O O Hf Hf Hf O O O O O O Hf O O O Hf Hf O O Hf Hf O O Dy Dy O O O O O Dy O O O O O O P O P Dy O P O P O O", "tags": "100011010110110101000100011010111101001101001011100110001101101100100010121122221211212212122221111112212112212121122112222121111212211211122212111111111111111111111111", "positions_angstrom": [[2.528, 8.158, 9.499], [0.661, 9.747, 8.266], [6.392, 0.08, 6.002], [7.056, 6.276, 7.891], [2.923, 9.56, 12.253], [6.544, 4.974, 10.006], [3.548, 4.322, 8.513], [9.293, 10.121, 14.115], [1.014, 5.761, 5.644], [0.76, 6.615, 10.478], [5.576, 6.186, 12.28], [2.032, 4.522, 5.943], [2.972, 6.931, 11.89], [7.602, 8.827, 9.699], [0.21, 8.219, 6.148], [8.652, 2.013, 9.552], [8.786, 9.761, 6.991], [3.268, 5.523, 9.629], [6.623, 9.384, 8.416], [3.448, 2.837, 9.161], [7.683, 5.137, 8.822], [6.801, 6.13, 11.158], [4.848, 4.446, 7.544], [6.923, 8.059, 6.066], [3.56, 4.6, 5.291], [9.995, 6.798, 9.493], [2.052, 5.288, 15.531], [0.083, 6.417, 8.055], [1.876, 9.626, 9.341], [8.781, 2.547, 8.016], [9.106, 8.195, 9.423], [8.636, 7.645, 13.484], [9.847, 8.626, 13.86], [0.528, 8.762, 12.708], [0.452, 0.403, 5.888], [9.872, 1.915, 14.922], [10.4, 6.648, 6.445], [6.131, 1.59, 6.569], [8.002, 5.601, 12.129], [5.871, 9.211, 14.604], [1.228, 3.154, 5.494], [8.368, 6.034, 13.644], [7.602, 1.926, 7.128], [0.953, 1.858, 6.455], [6.961, 5.655, 14.469], [5.069, 4.354, 5.937], [8.86, 5.701, 9.799], [6.834, 7.654, 10.56], [6.761, 1.909, 11.396], [2.431, 1.623, 7.064], [10.278, 2.245, 7.509], [8.982, 1.188, 13.743], [8.148, 1.231, 10.878], [3.51, 1.493, 8.256], [5.62, 2.829, 5.617], [5.017, 1.381, 7.722], [5.678, 5.174, 13.572], [6.228, 2.104, 12.913], [8.871, 6.285, 5.959], [2.429, 6.752, 10.407], [9.204, 1.382, 12.129], [7.275, 6.494, 6.3], [5.817, 3.659, 13.131], [6.417, 8.948, 16.144], [2.263, 4.556, 7.555], [8.531, 4.134, 7.884], [7.872, 10.156, 10.592], [10.399, 9.663, 6.821], [6.222, 5.468, 5.545], [3.064, 0.186, 9.066], [6.054, 7.469, 16.684], [7.186, 9.444, 6.881], [7.165, 9.216, 20.624], [3.991, 10.201, 24.697], [7.94, 9.304, 16.545], [4.778, 0.518, 15.143], [9.227, 2.554, 22.695], [7.487, 7.761, 24.651], [7.493, 10.203, 24.7], [5.738, 3.802, 24.279], [5.766, 7.63, 20.547], [7.49, 1.143, 23.174], [7.504, 6.667, 21.12], [3.164, 9.854, 14.978], [3.989, 2.508, 24.647], [9.588, 8.465, 17.316], [3.993, 6.388, 23.174], [9.24, 0.024, 22.886], [10.035, 4.504, 17.233], [3.988, 4.951, 24.705], [7.846, 1.908, 17.064], [2.233, 2.548, 22.694], [0.493, 4.948, 24.709], [9.235, 7.802, 22.694], [5.742, 0.025, 22.882], [8.655, 6.978, 18.818], [4.924, 9.203, 19.53], [0.335, 1.099, 20.969], [9.245, 2.318, 20.596], [4.025, 6.564, 21.047], [0.523, 6.955, 17.635], [5.743, 9.053, 24.272], [5.736, 2.551, 22.691], [0.114, 5.982, 15.861], [7.488, 4.952, 24.709], [7.157, 6.072, 17.518], [3.242, 7.135, 18.658], [0.483, 2.506, 24.65], [9.237, 3.802, 24.284], [0.739, 0.128, 19.203], [5.742, 5.272, 22.89], [0.469, 10.012, 17.125], [7.49, 6.391, 23.179], [0.191, 6.933, 20.785], [3.227, 1.65, 16.008], [2.244, 9.05, 24.272], [0.494, 6.385, 23.177], [5.796, 0.485, 20.183], [5.893, 1.901, 18.625], [2.249, 7.797, 22.687], [7.483, 2.509, 24.652], [3.997, 7.758, 24.645], [9.242, 5.276, 22.897], [9.694, 2.581, 16.91], [3.99, 1.139, 23.172], [8.825, 8.1, 20.665], [1.804, 5.329, 19.682], [9.924, 1.739, 18.7], [7.542, 1.384, 20.945], [0.499, 7.756, 24.644], [5.918, 6.221, 19.098], [2.242, 5.27, 22.887], [9.241, 9.054, 24.277], [1.176, 0.646, 13.069], [9.662, 5.297, 14.225], [0.491, 10.197, 24.703], [2.221, 7.323, 20.421], [10.42, 5.576, 19.158], [1.983, 9.155, 19.699], [2.238, 0.022, 22.883], [0.489, 1.138, 23.177], [2.239, 3.801, 24.28], [9.698, 9.321, 19.245], [5.743, 7.8, 22.687], [3.947, 5.122, 18.948], [3.537, 9.002, 17.81], [7.433, 1.643, 13.947], [2.593, 0.765, 18.24], [3.211, 3.187, 18.138], [3.386, 7.388, 15.609], [4.963, 1.217, 13.301], [1.313, 0.446, 15.273], [1.074, 10.134, 10.713], [0.096, 8.086, 15.203], [4.247, 1.028, 21.05], [6.714, 4.048, 17.52], [5.374, 10.0, 16.892], [4.25, 5.526, 14.295], [6.46, 2.516, 17.335], [8.717, 6.691, 16.352], [3.473, 5.863, 15.659], [3.929, 8.071, 13.457], [9.322, 4.165, 19.972], [1.476, 9.949, 12.201], [5.617, 2.248, 16.11], [2.644, 2.056, 17.377], [1.201, 2.289, 16.846], [4.278, 5.268, 16.77]]}, "structure_after_r2SCAN": {"cell_angstrom": [10.5, 10.5, 30.0], "elements": "O O O O O O Si O O O O Si O Si O O O O O O Si Si O O O Si O O Si Si O O Si O O O Si Si O O O Si O Si O Si O O O O O Si Si Si O O Si Si O Si O Si O Si O O O Si O O O Si O O O Hf O O O Hf Hf Hf O O O Hf Hf O O O O O O O O O O O Hf O O Hf O Hf O Hf O O Hf Hf O O Hf O O Hf Hf Hf O O O O O Hf Hf Hf O O O O O O Hf O O O Hf Hf O O Hf Hf O O Dy Dy O O O O O Dy O O O O O O P O P Dy O P O P O O", "tags": "100011010110110101000100011010111101001101001011100110001101101100100010121122221211212212122221111112212112212121122112222121111212211211122212111111111111111111111111", "positions_angstrom": [[2.515, 8.153, 9.49], [0.661, 9.747, 8.266], [6.392, 0.08, 6.002], [7.056, 6.276, 7.891], [2.792, 9.521, 12.29], [6.515, 4.951, 9.962], [3.548, 4.322, 8.513], [9.194, 10.124, 14.045], [1.014, 5.761, 5.644], [0.739, 6.614, 10.465], [5.464, 6.138, 12.201], [2.032, 4.522, 5.943], [2.912, 6.892, 11.878], [7.572, 8.808, 9.701], [0.21, 8.219, 6.148], [8.596, 2.003, 9.536], [8.786, 9.761, 6.991], [3.266, 5.529, 9.611], [6.623, 9.384, 8.416], [3.448, 2.837, 9.161], [7.683, 5.137, 8.822], [6.712, 6.109, 11.125], [4.848, 4.446, 7.544], [6.923, 8.059, 6.066], [3.56, 4.6, 5.291], [9.974, 6.792, 9.49], [1.966, 5.19, 15.514], [0.083, 6.417, 8.055], [1.876, 9.624, 9.334], [8.781, 2.547, 8.016], [9.074, 8.182, 9.413], [8.468, 7.647, 13.4], [9.699, 8.609, 13.769], [0.369, 8.769, 12.608], [0.452, 0.403, 5.888], [9.599, 1.966, 14.818], [10.4, 6.648, 6.445], [6.131, 1.59, 6.569], [7.892, 5.575, 12.1], [5.594, 9.205, 14.454], [1.228, 3.154, 5.494], [8.239, 6.029, 13.619], [7.602, 1.926, 7.128], [0.953, 1.858, 6.455], [6.814, 5.606, 14.409], [5.069, 4.354, 5.937], [8.856, 5.685, 9.801], [6.783, 7.63, 10.525], [6.588, 1.847, 11.293], [2.431, 1.623, 7.064], [10.278, 2.245, 7.509], [8.759, 1.168, 13.68], [8.025, 1.227, 10.838], [3.51, 1.493, 8.256], [5.62, 2.829, 5.617], [5.017, 1.381, 7.722], [5.547, 5.118, 13.483], [6.013, 2.034, 12.803], [8.871, 6.285, 5.959], [2.403, 6.741, 10.388], [9.044, 1.426, 12.095], [7.275, 6.494, 6.3], [5.689, 3.605, 13.039], [6.196, 8.96, 15.979], [2.263, 4.556, 7.555], [8.531, 4.134, 7.884], [7.826, 10.134, 10.593], [10.399, 9.663, 6.821], [6.222, 5.468, 5.545], [3.064, 0.186, 9.066], [5.855, 7.482, 16.531], [7.186, 9.444, 6.881], [6.87, 9.156, 20.371], [3.692, 10.15, 24.46], [7.736, 9.265, 16.301], [4.486, 0.56, 15.055], [8.928, 2.503, 22.459], [7.188, 7.71, 24.415], [7.194, 10.152, 24.463], [5.439, 3.751, 24.043], [5.486, 7.555, 20.294], [7.191, 1.092, 22.938], [7.219, 6.619, 20.89], [2.907, 9.815, 15.083], [3.69, 2.457, 24.41], [9.331, 8.42, 17.155], [3.694, 6.337, 22.937], [8.941, -0.027, 22.649], [9.889, 4.51, 17.096], [3.689, 4.9, 24.468], [7.583, 1.572, 16.775], [1.934, 2.497, 22.458], [0.194, 4.896, 24.473], [8.936, 7.751, 22.457], [5.443, -0.026, 22.646], [8.376, 6.936, 18.604], [4.64, 9.122, 19.272], [0.041, 1.052, 20.741], [8.935, 2.256, 20.388], [3.745, 6.503, 20.813], [0.304, 6.961, 17.513], [5.444, 9.002, 24.035], [5.437, 2.5, 22.455], [0.011, 5.948, 15.764], [7.189, 4.901, 24.472], [6.922, 6.008, 17.282], [3.005, 7.036, 18.436], [0.184, 2.454, 24.413], [8.938, 3.751, 24.047], [0.471, 0.099, 18.986], [5.443, 5.221, 22.653], [0.161, 9.983, 16.954], [7.191, 6.34, 22.943], [-0.087, 6.922, 20.576], [2.915, 1.788, 15.76], [1.945, 8.999, 24.036], [0.195, 6.334, 22.94], [5.522, 0.418, 19.913], [5.72, 1.973, 18.423], [1.95, 7.746, 22.451], [7.184, 2.458, 24.416], [3.698, 7.707, 24.408], [8.942, 5.224, 22.661], [9.306, 2.623, 16.788], [3.691, 1.088, 22.935], [8.534, 8.059, 20.452], [1.524, 5.3, 19.513], [9.58, 1.684, 18.494], [7.244, 1.31, 20.722], [0.2, 7.705, 24.407], [5.691, 6.084, 18.876], [1.943, 5.219, 22.65], [8.942, 9.003, 24.041], [1.041, 0.656, 12.995], [9.558, 5.285, 14.126], [0.192, 10.146, 24.466], [1.942, 7.294, 20.179], [10.143, 5.531, 18.988], [1.723, 9.104, 19.391], [1.939, -0.029, 22.647], [0.19, 1.086, 22.94], [1.94, 3.75, 24.043], [9.441, 9.285, 19.071], [5.444, 7.749, 22.451], [3.679, 5.039, 18.861], [3.25, 8.923, 17.546], [7.18, 1.501, 13.836], [2.32, 0.749, 17.945], [2.862, 3.203, 17.951], [3.247, 7.295, 15.563], [4.714, 1.196, 13.187], [1.016, 0.463, 15.196], [1.042, 10.143, 10.668], [-0.046, 8.037, 15.084], [3.983, 0.973, 20.774], [6.964, 3.859, 17.172], [5.19, 10.04, 16.74], [4.124, 5.486, 14.209], [6.337, 2.402, 17.092], [8.533, 6.633, 16.157], [3.38, 5.767, 15.6], [3.798, 8.038, 13.476], [9.054, 4.102, 19.765], [1.358, 9.942, 12.17], [5.374, 2.291, 15.932], [2.317, 2.088, 17.156], [0.846, 2.274, 16.683], [4.259, 5.181, 16.667]]}, "notes_on_the_results": {"known_limit": "Where our DFT code holds a lanthanide's 4f shell in the core, it uses pslibrary's PAW files with an added f projector. That projector was set by agreement with VASP, so a repeat in VASP isn't wholly independent. "}, "run_times": ["melt and quench of 2 cells with the learned potential PET-MAD, 64 runs (168 atoms): 2,572 to 6,268 s each on 4 vCPUs (AMD EPYC, Intel Xeon).", "r²SCAN relaxation in our DFT code, 128 runs (168 atoms): 143 to 1,090 s each on 16 vCPUs (AMD EPYC, Intel Xeon).", "HSE06 single point in our DFT code, 4 runs (168 atoms): 658 to 1,428 s each on 16 vCPUs (AMD EPYC, Intel Xeon)."]}